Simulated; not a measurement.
{"formula": "Ti2MnPt", "space_group": "Fm-3m", "property": "magnetic ground state among collinear orders", "method": {"name": "r²SCAN", "program": "dft", "known_error": "On metals of V to Ni other than oxides and halides in our tests, it told rightly whether a magnet has a net moment or is an antiferromagnet in 82 of 96, made strong magnets' net moments 14% too large on average, and gave moments to 13 of 22 that have no magnetic order. Its competing phases and elements may have used any of our builds. Put on one zero, their energies agreed within 0.13 meV per atom in nine of ten, but about one magnetic run in fifty ended in another state."}, "notes": ["The moments are spins alone, and a site's is that within a sphere whose radius is about 0.4 of its atom's shortest bond.", "The values with spin–orbit coupling rest on a further run, with no atom moved and the spins started along c. All the others leave it out.", "Moments that are too large can reverse the polarisation's sign, as they do in iron.", "In our tests r²SCAN made most magnetic metals' net moments too large, a few by over half. A weak moment can be several times too large, and even a large one may not be real."], "caution": "Some of these results are doubtful; see the notes after them.", "values": {"magnetic_order": "ferrimagnetic", "kind_of_order_is_decided_in_this_method": true, "net_moment_μB_per_formula_unit": 1.1, "magnetisation_T": 0.21, "site_moments_μB": {"Ti": -0.74, "Mn": 2.86, "Pt": 0.18}, "spin_polarisation_at_fermi_level_percent": -30, "with_spin_orbit": {"sizes_of_spin_moments_μB": {"Ti": 0.73, "Mn": 2.87, "Pt": 0.19}, "net_spin_moment_μB_per_formula_unit": 1.16}, "without_it_on_the_same_k_points": {"sizes_of_spin_moments_μB": {"Ti": 0.73, "Mn": 2.88, "Pt": 0.19}, "net_spin_moment_μB_per_formula_unit": 1.15}, "list_of_orders": [{"order": "parallel spins on Mn with Ti opposed", "energy_meV_per_magnetic_atom": 0}, {"order": "spins opposed in 1/4 of the Mn–Mn pairs at 4.40 Å (2.0 μB on Mn)", "energy_meV_per_magnetic_atom": 120}, {"order": "spins opposed in 2/3 of the Mn–Mn pairs at 4.40 Å (1.5 μB on Mn)", "energy_meV_per_magnetic_atom": 131}, {"order": "no moments", "energy_meV_per_magnetic_atom": 134}]}, "structure": {"cell": {"a": 6.225}, "sites": [["Ti", "8c", 0.25, 0.25, 0.25], ["Mn", "4a", 0, 0, 0], ["Pt", "4b", 0.5, 0.5, 0.5]], "relaxed_in": "r²SCAN", "starting_structure": "a calculated one from the Alexandria database"}, "ground_state": {"method": "r²SCAN", "program": "dft", "energy_above_hull_meV_per_atom": 88}, "notes_on_the_results": {"notes": ["By their coarse meshes of k-points, the list's energies can be several meV off.", "The polarisation is averaged over about 0.1 eV, and is negative since it favours the minority spin.", "Another structure of this formula, one from OQMD in space group P4/mmm, lies 66 meV per atom below the crystal.", "This is the lowest state found from seven collinear starts. The list's distances and energies, per Mn, are from rougher runs with fewer k-points, on the structure relaxed from parallel spins. With the two compared states relaxed and with the full k-points, the best other state whose large spins aren't parallel, which has no moments, lies 51 meV per Mn higher."]}}